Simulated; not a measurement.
{"formula": "Fe2As", "space_group": "P4/nmm", "property": "the elastic constants, and the bulk, shear and Young's moduli", "method": {"name": "small strains, starting from the crystal as relaxed in vdW-DF2", "program": "VASP 6.6.1", "run_in": "vdW-DF2", "as_run": ["VASP strained the relaxed crystal, in vdW-DF2."], "in_general": "The cell is strained slightly along each independent direction, its atoms are relaxed, and the elastic constants are read from the stresses, in the ground state's own method and magnetic order. The moduli are Hill's means for a dense polycrystal at 0 K. They say how a perfect crystal gives at first, and nothing of when it yields or breaks. Our DFT code, VASP or ABINIT gives the forces and stresses, and our own scripts fit the constants to them. Outside our DFT code they also relax the atoms, and they correct VASP's stress for its cutoff."}, "notes": ["VASP strained the relaxed crystal, in vdW-DF2."], "values": {"bulk_modulus_in_GPa": 71, "shear_modulus_in_GPa": 22, "Young's_modulus_in_GPa": 60}, "structure": {"origin_choice": 2, "cell": {"a": 3.988, "c": 5.761}, "sites": [["Fe", "2a", 0.75, 0.25, 0], ["Fe", "2c", 0.25, 0.25, 0.2674], ["As", "2c", 0.25, 0.25, 0.7175]], "relaxed_in": "vdW-DF2", "starting_structure": "a measured one from the Crystallography Open Database"}, "notes_on_the_results": {"notes": ["Elastic constants in GPa (atoms relaxed under strains of about 2%, x along a and y in the plane of a and b): C₁₁ = 111, C₁₂ = 33.2, C₁₃ = 56.2, C₃₃ = 137, C₄₄ = 14.2, C₆₆ = 21.0.", "A polycrystal, by Hill's mean: bulk modulus 71.0 GPa, shear modulus 22.2 GPa, Young's modulus 60.3 GPa, Poisson's ratio 0.36."]}, "run_times": {"this_calculation": ["The learned potential PET-OMat, finite-difference Hessian to precondition DFT's relaxation, 5 runs (12 atoms): 10 to 12 s each on 4 vCPUs (Intel Xeon), summing to 56 s.", "VASP, vdW-DF2 relaxation in a fixed cell for the elastic constants, 5 runs (12 atoms, 1,125 k-points, spin-polarised): from 22 min (3 steps) to 11 h (8 steps) on 16 vCPUs, summing to 18 h.", "Together these used 287 vCPU-hours."]}}